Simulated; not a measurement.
{"formula": "MgGeO3", "space_group": "R-3", "property": "point defect", "of": {"defect": "Mg vacancy"}, "method": {"name": "r²SCAN supercell at one k-point, searched from several starting structures in PBEsol, corrected for its size, and set against HSE06's band edges", "program": "VASP 6.6.1, with our DFT code for the band edges and the permittivity, and pydefect 0.10.1 for the correction", "known_error": "This sort of defect wasn't checked systematically, but donors' levels deeper than 0.1 eV were 0.4 eV from measured ones on average, and anion vacancies' 0.6 eV, and localised holes were up to 0.8 eV too deep; formation energies were 0.5 eV off for Schottky and Frenkel pairs, nearly all in halides, and a like calculation of neutral oxygen vacancies was 0.8 eV off."}, "notes": ["At a charge of 0 or above, the vacancy's holes can bond the anions around it in many ways. So further starting structures brought those anions together, or moved one towards the empty site. The most promising new structures, if any, were also relaxed in r²SCAN, and count where it finds them clearly lower. A still lower one isn't ruled out.", "The remaining notes are on the crystal's structure and ground state.", "The measured crystal that matches it was made under high pressure, and may be only metastable at normal pressure.", "A real form can lie above another if it is made at high pressure or temperature. DFT can also misrank two forms, as r²SCAN puts rutile above anatase, and hcp Co above bcc.", "The gap in r²SCAN is typically 20 to 30% too narrow, by our tests."], "caution": "Some of these results are doubtful; see the notes after them.", "values": {"host_band_gap_eV": 5.94, "stable_charges": [2, -1, -2], "further_charges_may_be_stable": true, "transition_levels": [{"charges": "+2/-1", "above_valence_band_eV": null, "below_conduction_band_eV": null}, {"charges": "-1/-2", "above_valence_band_eV": 2.3, "below_conduction_band_eV": 3.64, "kind": "hole localised at the defect"}], "formation_energy_with_fermi_level_at_valence_band_top_eV": {"+2": 2.0, "+1": 3.29, "0": 4.73, "-1": 5.64, "-2": 7.94}, "formation_energy_with_fermi_level_in_mid_gap_eV": 2.0, "growth_for_these_energies": {"favours_the_defect": "most", "chemical_potentials_from_elements_at_0_K_eV": {"Mg": -5.16}, "in_equilibrium_with": ["O₂ gas at 1000 K and 1 bar", "solid GeO₂ from the Materials Project", "solid Mg₂GeO₄ from the Materials Project"]}, "opposite_growth": {"chemical_potentials_from_elements_at_0_K_eV": {"Mg": -3.53}, "in_equilibrium_with": ["elemental Ge", "solid GeO₂ from the Materials Project", "solid Mg₂GeO₄ from the Materials Project"], "adds_to_formation_energy_eV": 1.63}, "unpaired_electrons": {"+2": 0, "-1": 1, "-2": 0}, "capture_of_a_carrier": {"charge_before": -1, "captures": "electron", "zero_phonon_line_eV": 3.64, "relaxation_energy_eV": 1.31, "mean_phonon_energy_meV": 67, "huang_rhys_factor": 19.4, "classical_barrier_to_nonradiative_capture_eV": 1.04, "emission_peak_if_radiative_eV": 2.33, "emission_width_at_300_K_eV": 0.75}}, "structure": {"cell": {"a": 4.943, "c": 13.749}, "sites": [["Mg", "6c", 0, 0, 0.1415], ["Ge", "6c", 0, 0, 0.3463], ["O", "18f", 0.0175, 0.3759, 0.9227]], "relaxed_in": "r²SCAN", "starting_structure": "a measured one from the Crystallography Open Database"}, "ground_state": {"method": "r²SCAN", "program": "our DFT code", "energy_above_hull_meV_per_atom": 9, "magnetic_order": "none"}, "notes_on_the_results": {"notes": ["Charges from +4 to −2 were calculated, in a supercell of 80 atoms whose images lie 9.9 Å apart. There, at one mean-value k-point, away from Γ, VASP relaxed 40 defect structures with PBEsol, and then, with r²SCAN, the best at each charge that the defect held. A relaxation stops, often at its first step in the second functional, once it is predicted to gain under 4 meV more in the first or 8 meV in the second, and that gain is counted. One that runs out of steps may have up to 50 meV left. The size correction (after Kumagai and Oba) uses a static permittivity of 10.2.", "Aligned by the mean electrostatic potential, HSE06's valence-band top lies 0.83 eV below r²SCAN's, and its conduction-band bottom 0.27 eV above r²SCAN's, whose gap is 4.84 eV with the supercell's settings. Unless it is said below, a deep level stays put while those edges move, so its depth changes by that edge's shift.", "The level (+2/−1) isn't settled, since if the localised hole comes out too deep, it comes out too near the valence band. The crossing (+2/−2) doesn't depend on that, and lies 1.48 eV above the valence-band top. At the level (−1/−2) the hole is localised on a single O (one with 2 Ge and 1 Mg neighbours). Its energy is taken from the orbital that it empties, in the distorted cell with that orbital filled, since r²SCAN would spread it out, and moves with the valence-band top from r²SCAN to HSE06.", "At a charge of −2, its 6 nearest O (at first 2.02 to 2.18 Å away) move about 0.05 Å outwards. At a charge of +2, one O atom nearby moves 2.0 Å, into the empty site, and then has 2 O at 1.41 to 1.57 Å. At a charge of −1 the defect has the localised hole. 78% of its orbital is on one O. The O's 2 bonds to Ge, of 1.82 to 1.89 Å, lengthen by between 0.10 and 0.13 Å, and its bond to Mg, of 2.04 Å, lengthens by 0.08 Å.", "At a charge of 0 it or the atoms near it can rearrange, but the best such structure that was found misses being stable by 0.30 eV where it comes nearest: its 6 nearest O (at first 2.02 to 2.18 Å away) move by up to 0.1 Å outwards and 0.3 Å inwards, and two O have formed a bond of 1.51 Å.", "At a charge of −1 the defect can capture an electron from the conduction-band bottom, which frees 3.64 eV. The atoms then move, by 1.7 amu^½ Å in mass-weighted distance, and give 1.31 eV to phonons, so the emission peaks at 2.33 eV. Of that relaxation, 0.41 eV is the correction for the cell's size, mostly for the ions' polarisation beyond it. The motion and its forces are only those within the cell. By the forces that set off that motion, the phonons' mean energy is 67 meV, and so the Huang–Rhys factor is 19. That makes the band 0.70 eV wide at half its height in the cold, and 0.75 eV at 300 K. The two states' parabolas cross 1.0 eV up, which is the classical barrier to capture without light. Any error in HSE06's gap passes into these energies. Stiff modes rule the phonons' mean energy, so the Huang–Rhys factor is a lower bound. In our tests in GaN, this method's emission peaks were 0.15 to 0.9 eV too low.", "These further numbers aren't settled. A state at a charge of +3 isn't counted, since this method can't put a further, loosely held hole on the same footing as the trapped first one. If it is counted, then by r²SCAN's own states, at +4, +3, +2, +1, 0, −1 and −2, without the trapped one, (+3/+2) lies 0.53 eV above the valence-band top.", "With the Fermi level at the valence-band top, Ge on Mg's site and a distant vacancy of Ge together cost 1.2 eV less, so there this vacancy may turn into such a pair. By this method a hole also traps itself in the perfect crystal, by 0.81 eV, so no more than the rest of its depth binds it to the defect.", "These numbers aren't settled, and are only for information. Counted from the valence-band top, the runs put the level (+2/−1) at 1.21 eV.", "O₂ is taken as no richer than at 1000 K and 1 bar, and all else is at 0 K. With the Fermi level less than 1.97 eV below the conduction-band bottom its energy is below zero, so it would form until it had pushed the Fermi level back.", "Only the nearest neighbours are listed, so longer bonds may be left out. HSE06 often makes so wide a gap too narrow, by a few tenths of an eV or, in the widest, by over 2 eV, so levels may lie further from one edge or both than is given, and one just inside the true gap may be missed. The edges' error also passes into the formation energies of charged states, and of those with a shallow or localised carrier.", "The remaining notes are on the crystal's structure and ground state.", "The crystal lies 9 meV per atom above another structure of this formula, a measured one (COD 9000963) in space group C2/c."]}, "run_times": {"this_property": ["Our DFT code, r²SCAN single point (10 atoms, 100 k-points): 6 s on 4 vCPUs (AMD EPYC).", "Our DFT code, HSE06 single point with band energies (10 atoms, 4×4×4 k-mesh, bands at 2 k-points): 13 s on 16 vCPUs (AMD EPYC).", "Our DFT code, r²SCAN single point with band energies (10 atoms, 6×6×6 k-mesh, bands at 4 k-points): 7 s on 4 vCPUs (AMD EPYC).", "Our DFT code, r²SCAN DFPT Γ-point phonons, permittivity and Born charges with their ground state (10 atoms, 100 k-points, further k-points of its own for the field's response): 8 s on 16 vCPUs (AMD EPYC).", "pydefect, finite-size charge corrections, 45 runs: 2 to 5 s each on 4 vCPUs (AMD EPYC), summing to 1.8 min.", "Its runs, timed or not, include those on the perfect crystal, and any on an element, but not those behind its hull of competing phases."]}}